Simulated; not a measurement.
{"formula": "CaGe(BO3)2", "space_group": "R-3", "property": "Seebeck coefficient against doping and temperature", "of": {"carriers": "electrons"}, "method": {"name": "Boltzmann equation at a constant relaxation time, on r²SCAN's bands with spin–orbit coupling", "program": "The DFT code and BoltzTraP2 26.3.1", "known_error": "In our only tests with gaps over 1 eV in r²SCAN, on three oxides and TiCoSb, whose gaps reach 2.2 eV, it fell short of all 14 measured coefficients, typically by a third."}, "notes": ["BoltzTraP2 interpolated the bands from 249 k-points that symmetry leaves distinct, and misses further points near the edges by about 1 meV.", "Each mass is that of one parabolic band with as many electrons and the same conductivity or Seebeck coefficient.", "The values without an axis are for grains of all orientations side by side.", "While one sign of carrier conducts, the coefficient depends on how the relaxation time changes with energy, and not on its length. The second set of values has scattering in proportion to the density of states, which in doped crystals missed measurements by more, nearly always falling short, and sometimes had the wrong sign.", "The highest power factor is sought among the dopings of 10¹⁷ to 10²¹ per cm³ that give the coefficient the carriers' own sign, and leave the Fermi level within 0.5 eV of the gap.", "Doping only moves the Fermi level in the static crystal's bands, which is crude at 10²¹ per cm³. Phonon drag and polarons are left out, and whether the crystal can be so doped or so heated isn't calculated.", "The remaining notes are on the crystal's structure and ground state.", "The gap in r²SCAN is typically 20 to 30% too narrow, by our tests."], "values": {"net_doping_per_cm3": [1e+18, 1e+19, 1e+20, 1e+21], "seebeck_coefficient_microvolt_per_K": {"300 K": [-562, -366, -186, -50], "600 K": [-660, -462, -268, -91], "900 K": [-704, -506, -309, -121]}, "seebeck_coefficient_with_scattering_by_density_of_states_microvolt_per_K": {"300 K": [-494, -298, -126, -44], "600 K": [-605, -408, -221, -78], "900 K": [-665, -467, -274, -103]}, "seebeck_coefficient_by_axis_microvolt_per_K": {"a": {"300 K": [-567, -371, -191, -51], "600 K": [-664, -466, -272, -92], "900 K": [-708, -509, -312, -122]}, "c": {"300 K": [-525, -328, -141, -31], "600 K": [-606, -408, -215, -65], "900 K": [-657, -459, -264, -98]}}, "conductivity_over_relaxation_time_1e18_per_ohm_m_s": {"300 K": [0.021, 0.21, 2.1, 20], "600 K": [0.021, 0.21, 2.1, 20], "900 K": [0.02, 0.2, 2.0, 19]}, "conductivity_over_relaxation_time_by_axis_1e18_per_ohm_m_s": {"a": {"300 K": [0.028, 0.28, 2.8, 29], "600 K": [0.028, 0.28, 2.9, 28], "900 K": [0.028, 0.28, 2.8, 27]}, "c": {"300 K": [0.0073, 0.072, 0.63, 2.6], "600 K": [0.0049, 0.048, 0.44, 2.5], "900 K": [0.0037, 0.037, 0.35, 2.4]}}, "fermi_level_above_the_conduction_band_bottom_eV": {"300 K": [-0.1, -0.04, 0.04, 0.2], "600 K": [-0.26, -0.14, -0.01, 0.19], "900 K": [-0.44, -0.26, -0.08, 0.18]}, "conductivity_mass_in_electron_masses": {"300 K": [1.3, 1.3, 1.4, 1.4], "600 K": [1.4, 1.4, 1.4, 1.4], "900 K": [1.4, 1.4, 1.4, 1.5]}, "seebeck_mass_in_electron_masses": {"300 K": [1.7, 1.7, 1.8, 1.7], "600 K": [1.8, 1.8, 1.8, 1.6], "900 K": [1.7, 1.7, 1.7, 1.5]}, "highest_power_factor_over_relaxation_time_1e10_W_per_m_K2_s": {"300 K": 8.7, "600 K": 20, "900 K": 30}, "doping_at_that_power_factor_per_cm3": {"300 K": 3e+20, "600 K": 4e+20, "900 K": 6e+20}, "seebeck_coefficient_at_that_power_factor_microvolt_per_K": {"300 K": -117, "600 K": -155, "900 K": -166}, "gap_of_these_bands_eV": 5.5}, "structure": {"cell": {"a": 4.708, "c": 15.637}, "sites": [["Ca", "3a", 0, 0, 0], ["Ge", "3b", 0, 0, 0.5], ["B", "6c", 0, 0, 0.2335], ["O", "18f", 0.0207, 0.4013, 0.9042]], "relaxed_in": "r²SCAN", "starting_structure": "a calculated one, made by putting other elements into a structure from the Materials Project or the Crystallography Open Database and relaxing it with the learned potential PET-OMat"}, "ground_state": {"method": "r²SCAN", "program": "dft", "energy_above_hull_meV_per_atom": 6, "magnetic_order": "none"}, "notes_on_the_results": {"notes": ["The bands have a gap of 5.50 eV, against a gap of 5.50 eV without spin–orbit coupling.", "Within 0.3 eV of their bottom, the conduction bands have minima at the zone-boundary point k = (0, 0, 1.5) (one valley). Here k is in the reciprocal axes of the conventional cell. Valleys with a barrier of under 15 meV between them count as one."]}, "run_times": {"this_property": ["r²SCAN+SOC single point with band energies, 2 runs (10 atoms, 100 k-points): 11 s (bands at 74 k-points) and 24 s (bands at 215 k-points) on 16 vCPUs (AMD EPYC).", "BoltzTraP2, band interpolation and Boltzmann transport (10 atoms, 7 bands, 249 irreducible k-points): 9 s on 4 vCPUs (Intel Xeon).", "BoltzTraP2, band interpolation and search for valleys (10 atoms, 7 bands, 249 irreducible k-points): 3 s on 4 vCPUs (Intel Xeon).", "Together these used 10 vCPU-minutes."]}}